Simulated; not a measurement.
{"formula": "TiCoRhSi", "space_group": "F-43m", "property": "magnetocrystalline anisotropy and orbital moments", "method": {"name": "r²SCAN with spin–orbit coupling, by second variation with a local stand-in for r²SCAN's exchange–correlation kernel in the spins' response", "program": "dft", "known_error": "We haven't tested its orbital moments against measurements."}, "notes": ["Orbital moments are means over a site's atoms, within atomic spheres, in second variation, and positive where parallel to the atom's spin.", "The finest k-mesh has 729 points, with 42 empty bands and a smearing of 0.1 eV.", "The remaining notes are on the crystal's structure and ground state.", "r²SCAN puts the magnetic metals Cr, Fe and Co too low in energy beside many of their compounds, so one that has been made can seem unstable, most of all where that element is among its competing phases.", "r²SCAN can give a metal moments that are too large, or that the real one lacks, and can choose the wrong order."], "structure": {"cell": {"a": 5.906}, "sites": [["Ti", "4a", 0, 0, 0], ["Co", "4c", 0.25, 0.25, 0.25], ["Rh", "4d", 0.75, 0.75, 0.75], ["Si", "4b", 0.5, 0.5, 0.5]], "relaxed_in": "r²SCAN", "starting_structure": "a calculated one from the Open Quantum Materials Database"}, "values": {"anisotropy_constant_MJ_per_m3": null, "spin_magnetisation_T": 0.45, "orbital_moments_μB": {"spins along a": {"Ti": 0.007, "Co": 0.034, "Rh": 0.006}}}, "ground_state": {"method": "r²SCAN", "program": "dft", "energy_above_hull_meV_per_atom": 40, "magnetic_order": "ferromagnetic"}, "notes_on_the_results": {"notes": ["Spin–orbit coupling is added to the collinear state by second variation. In r²SCAN the spin moments within atomic spheres are Ti 0.09, Co 1.59, Rh 0.33, Si 0.04 μB.", "The crystal and its order are cubic, so to second order in the coupling no direction is favoured. The fourth-order constant that is left isn't calculated. In a metal it is usually some hundredths of a MJ/m³, but can be much more where an atom has a large orbital moment."]}, "run_times": {"this_property": ["r²SCAN single point with force-theorem magnetic anisotropy (4 atoms, 9×9×9 k-mesh, spin-polarised): 27 s on 4 vCPUs (AMD EPYC)."]}}